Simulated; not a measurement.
{"formula": "Sc4FeRh5", "space_group": "P4/mmm", "property": "orbital make-up of the electronic states", "method": {"name": "r²SCAN, with Löwdin's projections of the states", "program": "our DFT code", "known_error": "In our tests on 61 crystals, our DFT code and VASP agreed within 0.05 eV on a centre and 1 point on a share nine times in ten, but another choice of orbitals often changes a share by 10 to 60% of itself, and typically moves a centre by 0.1 eV, or by 0.3 for an early metal's d and 0.7 for a metal's p."}, "notes": ["Our DFT code projects the states on free atoms' orbitals, made orthogonal by Löwdin's method, and our own script averages over energy, so counts and shares are approximate.", "A shell's centre is the mean energy of the middle 80% of its filled states, over all its element's atoms, and its marks are the means around their 10% and 90% points. Its count includes its share of the bonds, so a formally empty shell has one too.", "Energies are from the Fermi level, and states are counted down to −12 eV, or −17 for Sc 3d. A shell may have gaps between its marks, so its centre is a mean and needn't be a level. Weight in a distant band can pull a mark far out, and the centre too.", "Densities of states are of both spins, and are converged to about 5%, except beside narrow peaks and in dips. Those at the Fermi level are averaged over about 0.1 eV, so beside a steep edge they take in its tail.", "The rest of the states lies in shells that aren't named, such as most elements' outer s, or in no orbital, as between the atoms. Most metals' empty p shells aren't projected on, so their neighbours' counts and shares take in part of that weight.", "The d shell of Sc is wide enough to take in part of the neighbours' states, so its weight in the filled states and at the Fermi level can be too high.", "The remaining notes are on the crystal's structure and ground state.", "r²SCAN puts the magnetic metals Cr, Fe and Co too low in energy beside many of their compounds, so one that has been made can seem unstable, most of all where that element is among its competing phases.", "r²SCAN can give a metal moments that are too large, or that the real one lacks, and can choose the wrong order."], "values": {"filled_shells": {"Sc 3d": {"electrons_per_atom": 1.8, "centre_eV": -2.75, "lower_mark_eV": -4.3, "upper_mark_eV": -0.8}, "Fe 3d": {"electrons_per_atom": 6.4, "centre_eV": -4.24, "lower_mark_eV": -5.6, "upper_mark_eV": -1.7}, "Rh 4d": {"electrons_per_atom": 8.4, "centre_eV": -2.98, "lower_mark_eV": -4.4, "upper_mark_eV": -1.7}}, "states_at_the_fermi_level_per_eV_per_atom": 0.33, "mean_states_per_eV_per_atom_in_ranges_from_the_fermi_level": {"−1.5 to 0 eV": 0.39, "−0.3 to 0 eV": 0.24, "0 to 0.3 eV": 0.66, "0 to 1.5 eV": 0.88}, "shares_at_the_fermi_level_percent": {"Rh 4d": 36, "Sc 3d": 25, "Fe 3d": 19, "the rest": 20}, "states_at_the_fermi_level_per_eV_per_atom_of_its_element": {"Sc 3d": 0.21, "Fe 3d": 0.63, "Rh 4d": 0.23}}, "structure": {"cell": {"a": 3.177, "c": 15.749}, "sites": [["Sc", "2g", 0, 0, 0.1916], ["Sc", "2g", 0, 0, 0.3971], ["Fe", "1a", 0, 0, 0], ["Rh", "1d", 0.5, 0.5, 0.5], ["Rh", "2h", 0.5, 0.5, 0.0894], ["Rh", "2h", 0.5, 0.5, 0.2949]], "relaxed_in": "r²SCAN", "starting_structure": "a calculated one from the Alexandria database"}, "ground_state": {"method": "r²SCAN", "program": "our DFT code", "energy_above_hull_meV_per_atom": 28, "magnetic_order": "antiferromagnetic"}, "notes_on_the_results": {"notes": ["Within 1.5 eV of the Fermi level the density of states, per eV and atom and averaged over about 0.1 eV, is highest (1.13) at the upper end of that range. Within 1.5 eV of the Fermi level it is lowest (0.24) at −0.25 eV."]}, "run_times": {"this_property": ["Our DFT code, r²SCAN single point with density of states (20 atoms, 363 k-points, 1,323-point k-mesh for the density of states, spin-polarised): 2.2 min on 16 vCPUs (AMD EPYC)."]}}